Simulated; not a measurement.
{"material": "Au₃Cu on GaN(000-1)", "family": "contacts to nitride semiconductors", "design": {"semiconductor": "GaN", "face": "(000-1)", "contact": "Au3Cu"}, "name": "Au₃Cu on GaN(000-1)", "semiconductor": "GaN", "semiconductor_face": "(000-1)", "contact": "Au3Cu", "contact_structure": "relaxed from COD 1510492", "contact_space_group": "Pm-3m", "spin": "none, so any magnetic order is left out", "terminating_element": null, "segregated_element": null, "method": "Periodic cells of alternating semiconductor and contact, each with two interfaces and its own orientation of the contact, which takes the strain. The learned potential PET-MAD chose each cell's endings and arrangement. Our DFT code then relaxed all but the semiconductor's middle in r²SCAN (PAW, 480 eV). A barrier joins r²SCAN's Fermi level to the bulk's HSE06 band edges through the electrostatic potential in that middle, with spin–orbit coupling in the valence edge. It is the named face's, and the interface energy is the mean of that face's and the opposite one's. The interface energy is against the bulk semiconductor and the strained contact, whose strain energy is the learned potential's, at the chemical potentials given, which are in the middle of any range that is left free, and against the pure element for any added atoms. That with no reservoir has each cell at the potentials that favour it least, of those that the two crystals allow. A relaxation has settled once its forces are under 0.12 eV/Å and the next step promises under 0.03 eV, or once they are under 0.35 eV/Å and two steps have gained under 0.03 eV.", "check_against_measurements": {"summary": "This method failed its comparison with measurements on such contacts. Against published electron barriers of 13 contacts on GaN and AlN, it was 1.16 eV off (root mean square), though studies of n-type and p-type layers differ by more than that among themselves. Within one study, the difference between two contacts was 1.00 eV off, which is worse than the 0.42 eV of predicting none. AlGaN₂, BN, most compounds and interface energies are unchecked. That comparison came before the search was made to favour stoichiometric faces, and a rerun of most of its cases was still worse than predicting none. The calculated gaps of GaN and AlN are 3.15 and 5.61 eV, against a measured 3.43 (Liu et al., MRS Proceedings) and 6.02 (Physical Review B 82, 075208, 2010). So these values are this method's, and aren't known to be a real contact's.", "properties": {}}, "notes": ["on this polar face the barrier is rough, as the potential's slope in the semiconductor's middle is followed in a straight line to the face", "every interface is clean and at 0 K; the search lets the outer 3 to 4 Å of each crystal mix, which for a reactive metal can take up most or all of the contact, as that may be only 11 Å thick", "the search is short and can miss the lowest arrangement, and the barriers have no image lowering or band bending", "the k-mesh is shifted to leave out the zone's centre, so states at a band's very edge aren't sampled; a negative barrier means that the Fermi level lies in the band, and its size is rough", "VASP supplied the band edges' small steps from the k-mesh to the true extrema, and the spin–orbit shift", "in choosing the cells, any more or less N than a stoichiometric face has was priced at whichever end of the semiconductor's range of chemical potentials favours it least", "the search could add or remove outer atoms, so the element that meets the contact needn't be the one that usually ends this face"], "caution": "Some of these results are doubtful; see the notes after them.", "electron_barrier_eV": 2.72, "hole_barrier_eV": 0.43, "hse06_band_gap_eV": 3.15, "interface_energy_J_per_m2": 1.32, "interface_energy_with_no_reservoir_J_per_m2": 1.33, "values_are": "means over the cells", "cells_without_a_result": 0, "barrier_standard_error_eV": 0.19, "barrier_standard_error_is": "from the 0.27 eV by which such a contact's cells usually scatter", "chemical_potentials_against_the_elements_eV": {"Ga": -0.65, "N": -0.65, "Au": -0.01, "Cu": -0.05}, "cells": [{"contact_face": "(111)", "contact_strains_percent": [-2.6, -2.6], "area_angstrom2": 26.4, "formula": "Au16Cu7Ga27N27", "electron_barrier_eV": 2.77, "hole_barrier_eV": 0.38, "interface_energy_J_per_m2": 1.3, "rough_electron_barrier_at_the_opposite_face_eV": 0.88, "k_mesh": [6, 6, 1], "largest_force_eV_per_angstrom": 0.03, "relaxation_settled": true, "thickest_mixed_layer_angstrom": 0.0, "contact_atoms": 23, "contact_atoms_over_3.6_angstrom_from_the_semiconductors": 16, "structure_from_the_learned_potential": {"lattice_angstrom": [[4.783, 2.761, 0.0], [-4.783, 2.761, 0.0], [3.546, -0.037, 37.696]], "species": ["Cu", "Au", "Au", "Au", "Cu", "Au", "Au", "Au", "Ga", "Ga", "Ga", "N", "N", "N", "Ga", "Ga", "Ga", "N", "N", "N", "Ga", "Ga", "Ga", "N", "N", "N", "Ga", "Ga", "Ga", "N", "N", "N", "Ga", "Ga", "Ga", "N", "N", "N", "Ga", "Ga", "Ga", "N", "N", "N", "Ga", "Ga", "Ga", "N", "N", "N", "Ga", "Ga", "Ga", "N", "N", "N", "Ga", "Ga", "Ga", "N", "N", "N", "Cu", "Cu", "Au", "Au", "Au", "Au", "Cu", "Cu", "Au", "Au", "Au", "Cu", "Au", "Au", "Au"], "cartesian_positions_angstrom": [[1.584, 0.923, -15.687], [1.579, 3.712, -15.629], [3.952, 2.282, -15.625], [-0.781, 2.291, -15.625], [3.18, 3.682, -13.336], [0.733, 5.099, -13.138], [-1.605, 3.611, -13.137], [0.852, 2.33, -13.138], [1.582, 2.746, -10.703], [-1.595, 2.776, -10.702], [-4.764, 2.75, -10.7], [-1.593, 0.916, -10.105], [0.002, 3.677, -10.032], [1.596, 0.916, -10.025], [-1.594, 0.917, -8.102], [0.001, 3.678, -8.074], [1.595, 0.917, -8.071], [-1.593, 2.752, -7.467], [-0.006, -0.001, -7.468], [1.6, 2.761, -7.467], [-1.593, 2.758, -5.502], [-0.002, 0.0, -5.502], [1.598, 2.762, -5.502], [-3.188, 3.681, -4.879], [3.189, 3.68, -4.874], [0.0, 3.68, -4.879], [-3.188, 3.682, -2.917], [3.188, 3.682, -2.917], [0.0, 3.682, -2.917], [-1.594, 2.761, -2.277], [0.0, 0.0, -2.277], [1.594, 2.761, -2.277], [-1.594, 2.761, -0.32], [0.0, 0.0, -0.32], [1.594, 2.761, -0.32], [-3.188, 3.682, 0.32], [3.188, 3.682, 0.32], [0.0, 3.682, 0.32], [-3.188, 3.682, 2.277], [3.188, 3.682, 2.277], [0.0, 3.682, 2.277], [-1.594, 2.761, 2.917], [0.0, 0.0, 2.917], [1.594, 2.761, 2.917], [-1.593, 2.764, 4.879], [0.0, 0.002, 4.879], [1.593, 2.764, 4.874], [-3.188, 3.686, 5.5], [3.185, 3.682, 5.498], [0.002, 3.683, 5.504], [3.181, 3.68, 7.466], [1.594, 0.932, 7.469], [0.006, 3.68, 7.476], [-0.001, 0.005, 8.067], [-1.599, 2.761, 8.069], [1.596, 2.765, 8.11], [-1.607, 2.75, 10.04], [0.002, 0.013, 10.038], [1.61, 2.762, 10.118], [-0.009, 3.688, 10.6], [-3.19, 3.672, 10.65], [-1.577, 0.929, 10.67], [-3.224, 3.534, 12.544], [-1.193, 1.0, 12.548], [-0.494, 3.8, 12.69], [2.668, 2.31, 14.663], [-2.104, 2.324, 14.689], [0.29, 0.927, 14.77], [0.354, 3.685, 15.058], [-2.888, 3.668, 17.171], [-0.502, 5.055, 17.248], [-0.504, 2.278, 17.237], [1.91, 3.662, 17.192], [-1.255, 0.893, 19.652], [1.147, 2.271, 19.628], [-3.642, 2.272, 19.633], [-1.253, 3.647, 19.645]]}, "structure_relaxed_in_r2scan": {"lattice_angstrom": [[4.783, 2.761, 0.0], [-4.783, 2.761, 0.0], [3.457, -0.026, 37.63]], "species": ["Cu", "Au", "Au", "Au", "Cu", "Au", "Au", "Au", "Ga", "Ga", "Ga", "N", "N", "N", "Ga", "Ga", "Ga", "N", "N", "N", "Ga", "Ga", "Ga", "N", "N", "N", "Ga", "Ga", "Ga", "N", "N", "N", "Ga", "Ga", "Ga", "N", "N", "N", "Ga", "Ga", "Ga", "N", "N", "N", "Ga", "Ga", "Ga", "N", "N", "N", "Ga", "Ga", "Ga", "N", "N", "N", "Ga", "Ga", "Ga", "N", "N", "N", "Cu", "Cu", "Au", "Au", "Au", "Au", "Cu", "Cu", "Au", "Au", "Au", "Cu", "Au", "Au", "Au"], "cartesian_positions_angstrom": [[1.604, 0.919, -15.689], [1.588, 3.712, -15.633], [3.963, 2.279, -15.616], [-0.762, 2.287, -15.621], [3.15, 3.681, -13.334], [0.696, 5.1, -13.135], [-1.635, 3.597, -13.145], [0.833, 2.333, -13.129], [1.578, 2.746, -10.718], [-1.596, 2.778, -10.723], [-4.766, 2.75, -10.713], [-1.595, 0.918, -10.116], [-0.0, 3.678, -10.037], [1.595, 0.917, -10.033], [-1.594, 0.919, -8.116], [-0.0, 3.679, -8.084], [1.595, 0.919, -8.082], [-1.594, 2.752, -7.469], [-0.006, 0.001, -7.47], [1.601, 2.764, -7.469], [-1.594, 2.756, -5.504], [-0.003, 0.0, -5.505], [1.597, 2.761, -5.505], [-3.188, 3.68, -4.884], [3.188, 3.68, -4.877], [0.0, 3.681, -4.883], [-3.188, 3.682, -2.917], [3.188, 3.682, -2.917], [0.0, 3.682, -2.917], [-1.594, 2.761, -2.277], [0.0, 0.0, -2.277], [1.594, 2.761, -2.277], [-1.594, 2.761, -0.32], [0.0, 0.0, -0.32], [1.594, 2.761, -0.32], [-3.188, 3.682, 0.32], [3.188, 3.682, 0.32], [0.0, 3.682, 0.32], [-3.188, 3.682, 2.277], [3.188, 3.682, 2.277], [0.0, 3.682, 2.277], [-1.594, 2.761, 2.917], [0.0, 0.0, 2.917], [1.594, 2.761, 2.917], [-1.596, 2.764, 4.883], [-0.001, 0.001, 4.883], [1.593, 2.764, 4.878], [-3.19, 3.687, 5.505], [3.186, 3.682, 5.503], [0.001, 3.681, 5.506], [3.18, 3.681, 7.467], [1.592, 0.933, 7.47], [0.004, 3.68, 7.474], [-0.002, 0.004, 8.077], [-1.599, 2.762, 8.079], [1.594, 2.766, 8.123], [-1.609, 2.752, 10.041], [0.002, 0.015, 10.037], [1.609, 2.764, 10.122], [-0.009, 3.691, 10.625], [-3.192, 3.676, 10.665], [-1.578, 0.931, 10.683], [-3.226, 3.527, 12.557], [-1.168, 1.006, 12.552], [-0.518, 3.813, 12.678], [2.688, 2.308, 14.65], [-2.089, 2.325, 14.678], [0.306, 0.93, 14.792], [0.377, 3.686, 15.042], [-2.879, 3.668, 17.165], [-0.493, 5.056, 17.233], [-0.494, 2.284, 17.222], [1.922, 3.665, 17.185], [-1.282, 0.894, 19.619], [1.127, 2.275, 19.594], [-3.67, 2.277, 19.599], [-1.277, 3.646, 19.614]]}}, {"contact_face": "(100)", "contact_strains_percent": [-2.6, -6.3], "area_angstrom2": 44.0, "formula": "Au35Cu12Ga45N45", "electron_barrier_eV": 2.67, "hole_barrier_eV": 0.48, "interface_energy_J_per_m2": 1.33, "rough_electron_barrier_at_the_opposite_face_eV": 0.93, "k_mesh": [6, 4, 1], "largest_force_eV_per_angstrom": 0.049, "relaxation_settled": true, "thickest_mixed_layer_angstrom": 0.0, "contact_atoms": 47, "contact_atoms_over_3.6_angstrom_from_the_semiconductors": 36, "structure_from_the_learned_potential": {"lattice_angstrom": [[4.783, 2.761, 0.0], [-6.377, 5.523, 0.0], [0.358, 0.022, 40.962]], "species": ["Cu", "Cu", "Cu", "Au", "Au", "Au", "Au", "Au", "Au", "Au", "Au", "Au", "Ga", "Ga", "Ga", "Ga", "Ga", "N", "N", "N", "N", "N", "Ga", "Ga", "Ga", "Ga", "Ga", "N", "N", "N", "N", "N", "Ga", "Ga", "Ga", "Ga", "Ga", "N", "N", "N", "N", "N", "Ga", "Ga", "Ga", "Ga", "Ga", "N", "N", "N", "N", "N", "Ga", "Ga", "Ga", "Ga", "Ga", "N", "N", "N", "N", "N", "Ga", "Ga", "Ga", "Ga", "Ga", "N", "N", "N", "N", "N", "Ga", "Ga", "Ga", "Ga", "Ga", "N", "N", "N", "N", "N", "Ga", "Ga", "Ga", "Ga", "Ga", "N", "N", "N", "N", "N", "Ga", "Ga", "Ga", "Ga", "Ga", "N", "N", "N", "N", "N", "Cu", "Au", "Cu", "Au", "Cu", "Au", "Au", "Au", "Au", "Au", "Au", "Cu", "Au", "Cu", "Au", "Cu", "Au", "Au", "Au", "Au", "Au", "Au", "Au", "Cu", "Au", "Cu", "Au", "Cu", "Au", "Au", "Au", "Au", "Au", "Au", "Au"], "cartesian_positions_angstrom": [[-0.396, 3.74, -15.403], [3.319, 2.816, -15.407], [-4.122, 4.657, -15.395], [-1.732, 6.033, -15.4], [0.928, 1.434, -15.399], [1.998, 5.126, -15.392], [0.149, 5.588, -13.212], [-1.247, 7.866, -13.202], [1.524, 3.299, -13.202], [-0.876, 1.943, -13.163], [-3.622, 6.463, -13.167], [-2.236, 4.21, -13.107], [-1.585, 2.766, -10.734], [-3.175, 5.521, -10.731], [1.598, 2.762, -10.696], [-6.369, 5.518, -10.693], [0.004, 5.52, -10.68], [-3.18, 3.682, -10.054], [3.195, 3.682, -10.059], [1.603, 0.918, -10.058], [-0.0, 3.677, -10.052], [-1.594, 6.437, -10.051], [-3.186, 3.679, -8.086], [3.189, 3.681, -8.088], [-0.002, 3.677, -8.085], [1.597, 0.917, -8.088], [-1.596, 6.438, -8.084], [4.782, 2.758, -7.469], [1.595, 2.758, -7.469], [0.0, 5.519, -7.468], [-1.595, 2.757, -7.465], [-3.19, 5.518, -7.465], [-3.188, 5.522, -5.502], [-1.594, 2.76, -5.502], [0.001, 5.522, -5.504], [0.001, -0.001, -5.505], [1.595, 2.76, -5.504], [-4.783, 6.442, -4.877], [-3.188, 3.68, -4.876], [-1.594, 6.442, -4.877], [3.189, 3.68, -4.877], [0.0, 3.68, -4.877], [-4.783, 6.443, -2.917], [-3.188, 3.682, -2.917], [-1.594, 6.443, -2.917], [3.188, 3.682, -2.917], [0.0, 3.682, -2.917], [-3.188, 5.522, -2.277], [-1.594, 2.761, -2.277], [0.0, 5.522, -2.277], [0.0, 0.0, -2.277], [1.594, 2.761, -2.277], [-3.188, 5.522, -0.32], [-1.594, 2.761, -0.32], [0.0, 5.522, -0.32], [0.0, 0.0, -0.32], [1.594, 2.761, -0.32], [-4.783, 6.443, 0.32], [-3.188, 3.682, 0.32], [-1.594, 6.443, 0.32], [3.188, 3.682, 0.32], [0.0, 3.682, 0.32], [-4.783, 6.443, 2.277], [-3.188, 3.682, 2.277], [-1.594, 6.443, 2.277], [3.188, 3.682, 2.277], [0.0, 3.682, 2.277], [-3.188, 5.522, 2.917], [-1.594, 2.761, 2.917], [0.0, 5.522, 2.917], [0.0, 0.0, 2.917], [1.594, 2.761, 2.917], [-3.186, 5.526, 4.876], [-1.595, 2.762, 4.879], [-0.001, 5.529, 4.877], [-0.0, 0.0, 4.88], [1.598, 2.763, 4.876], [-4.782, 6.444, 5.498], [-3.19, 3.687, 5.5], [-1.596, 6.444, 5.512], [3.19, 3.682, 5.508], [0.002, 3.685, 5.488], [0.006, 3.687, 7.449], [-4.782, 6.442, 7.464], [-3.192, 3.696, 7.469], [-1.598, 6.442, 7.488], [3.193, 3.681, 7.483], [-1.592, 2.776, 8.056], [1.587, 2.758, 8.075], [0.005, 5.519, 8.079], [-6.366, 5.522, 8.097], [-3.2, 5.531, 8.11], [-1.586, 2.802, 10.024], [1.57, 2.748, 10.054], [0.026, 5.504, 10.057], [-6.343, 5.528, 10.088], [-3.222, 5.535, 10.112], [3.185, 3.692, 10.509], [-1.584, 6.434, 10.6], [-3.184, 3.683, 10.644], [0.002, 3.678, 10.682], [1.584, 0.945, 10.754], [-3.036, 3.574, 12.534], [3.134, 3.826, 12.58], [-0.052, 3.59, 12.627], [-1.424, 6.048, 12.683], [1.41, 1.289, 12.673], [0.506, 5.582, 14.727], [-5.616, 5.131, 14.752], [-1.884, 4.2, 14.78], [-3.25, 6.497, 14.786], [1.791, 3.262, 14.839], [-0.549, 1.907, 14.873], [-3.756, 4.675, 16.92], [-1.357, 6.063, 16.942], [-0.042, 3.754, 16.973], [-2.456, 2.39, 16.948], [3.674, 2.832, 16.959], [1.298, 1.43, 16.981], [-3.227, 6.515, 19.11], [-1.902, 4.216, 19.099], [0.489, 5.597, 19.106], [1.817, 3.295, 19.109], [-0.578, 1.912, 19.106], [-5.622, 5.133, 19.114], [-3.765, 4.678, 21.26], [-1.372, 6.056, 21.256], [-0.042, 3.76, 21.254], [-2.432, 2.38, 21.256], [3.675, 2.838, 21.261], [1.284, 1.459, 21.258], [-3.235, 6.513, 23.408], [-1.901, 4.216, 23.411], [0.491, 5.598, 23.408], [1.824, 3.298, 23.411], [-0.569, 1.92, 23.412], [-5.628, 5.134, 23.406]]}, "structure_relaxed_in_r2scan": {"lattice_angstrom": [[4.783, 2.761, 0.0], [-6.377, 5.523, 0.0], [0.349, 0.019, 40.918]], "species": ["Cu", "Cu", "Cu", "Au", "Au", "Au", "Au", "Au", "Au", "Au", "Au", "Au", "Ga", "Ga", "Ga", "Ga", "Ga", "N", "N", "N", "N", "N", "Ga", "Ga", "Ga", "Ga", "Ga", "N", "N", "N", "N", "N", "Ga", "Ga", "Ga", "Ga", "Ga", "N", "N", "N", "N", "N", "Ga", "Ga", "Ga", "Ga", "Ga", "N", "N", "N", "N", "N", "Ga", "Ga", "Ga", "Ga", "Ga", "N", "N", "N", "N", "N", "Ga", "Ga", "Ga", "Ga", "Ga", "N", "N", "N", "N", "N", "Ga", "Ga", "Ga", "Ga", "Ga", "N", "N", "N", "N", "N", "Ga", "Ga", "Ga", "Ga", "Ga", "N", "N", "N", "N", "N", "Ga", "Ga", "Ga", "Ga", "Ga", "N", "N", "N", "N", "N", "Cu", "Au", "Cu", "Au", "Cu", "Au", "Au", "Au", "Au", "Au", "Au", "Cu", "Au", "Cu", "Au", "Cu", "Au", "Au", "Au", "Au", "Au", "Au", "Au", "Cu", "Au", "Cu", "Au", "Cu", "Au", "Au", "Au", "Au", "Au", "Au", "Au"], "cartesian_positions_angstrom": [[-0.376, 3.752, -15.396], [3.326, 2.818, -15.401], [-4.128, 4.654, -15.381], [-1.736, 6.026, -15.38], [0.932, 1.441, -15.372], [2.021, 5.14, -15.367], [0.158, 5.591, -13.222], [-1.281, 7.859, -13.203], [1.56, 3.306, -13.194], [-0.852, 1.964, -13.15], [-3.645, 6.437, -13.171], [-2.225, 4.212, -13.076], [-1.589, 2.769, -10.751], [-3.184, 5.525, -10.753], [1.592, 2.763, -10.701], [-6.378, 5.522, -10.71], [-0.004, 5.521, -10.692], [-3.188, 3.683, -10.064], [3.188, 3.684, -10.063], [1.593, 0.922, -10.064], [-0.005, 3.681, -10.053], [-1.6, 6.439, -10.058], [-3.188, 3.683, -8.096], [3.187, 3.685, -8.095], [-0.003, 3.68, -8.091], [1.594, 0.919, -8.096], [-1.599, 6.441, -8.093], [4.781, 2.762, -7.47], [1.594, 2.761, -7.469], [-0.001, 5.523, -7.469], [-1.597, 2.761, -7.465], [-3.191, 5.521, -7.467], [-3.189, 5.522, -5.504], [-1.595, 2.761, -5.503], [-0.0, 5.523, -5.505], [-0.0, -0.0, -5.505], [1.594, 2.761, -5.505], [-4.784, 6.443, -4.88], [-3.189, 3.682, -4.879], [-1.595, 6.443, -4.88], [3.188, 3.682, -4.88], [-0.0, 3.682, -4.88], [-4.783, 6.443, -2.917], [-3.188, 3.682, -2.917], [-1.594, 6.443, -2.917], [3.188, 3.682, -2.917], [0.0, 3.682, -2.917], [-3.188, 5.522, -2.277], [-1.594, 2.761, -2.277], [0.0, 5.522, -2.277], [0.0, 0.0, -2.277], [1.594, 2.761, -2.277], [-3.188, 5.522, -0.32], [-1.594, 2.761, -0.32], [0.0, 5.522, -0.32], [0.0, 0.0, -0.32], [1.594, 2.761, -0.32], [-4.783, 6.443, 0.32], [-3.188, 3.682, 0.32], [-1.594, 6.443, 0.32], [3.188, 3.682, 0.32], [0.0, 3.682, 0.32], [-4.783, 6.443, 2.277], [-3.188, 3.682, 2.277], [-1.594, 6.443, 2.277], [3.188, 3.682, 2.277], [0.0, 3.682, 2.277], [-3.188, 5.522, 2.917], [-1.594, 2.761, 2.917], [0.0, 5.522, 2.917], [0.0, 0.0, 2.917], [1.594, 2.761, 2.917], [-3.187, 5.524, 4.878], [-1.596, 2.761, 4.881], [-0.001, 5.527, 4.879], [-0.001, -0.001, 4.882], [1.598, 2.762, 4.878], [-4.782, 6.443, 5.502], [-3.19, 3.686, 5.506], [-1.595, 6.443, 5.516], [3.19, 3.682, 5.512], [0.002, 3.684, 5.494], [0.005, 3.685, 7.45], [-4.781, 6.442, 7.464], [-3.192, 3.694, 7.471], [-1.598, 6.44, 7.487], [3.193, 3.681, 7.483], [-1.59, 2.775, 8.07], [1.588, 2.758, 8.088], [0.006, 5.517, 8.093], [-6.365, 5.521, 8.108], [-3.199, 5.53, 8.123], [-1.587, 2.798, 10.031], [1.57, 2.75, 10.058], [0.027, 5.504, 10.062], [-6.344, 5.527, 10.087], [-3.223, 5.535, 10.114], [3.187, 3.689, 10.531], [-1.584, 6.435, 10.627], [-3.183, 3.684, 10.662], [0.001, 3.676, 10.707], [1.583, 0.944, 10.768], [-3.053, 3.566, 12.552], [3.176, 3.812, 12.592], [-0.063, 3.579, 12.652], [-1.417, 6.005, 12.674], [1.39, 1.319, 12.674], [0.506, 5.595, 14.72], [-5.613, 5.138, 14.694], [-1.883, 4.209, 14.782], [-3.246, 6.51, 14.744], [1.781, 3.268, 14.818], [-0.551, 1.907, 14.881], [-3.749, 4.677, 16.88], [-1.351, 6.073, 16.914], [-0.042, 3.748, 16.953], [-2.463, 2.38, 16.93], [3.672, 2.83, 16.917], [1.303, 1.423, 16.951], [-3.227, 6.516, 19.078], [-1.9, 4.22, 19.059], [0.49, 5.601, 19.089], [1.816, 3.293, 19.082], [-0.579, 1.908, 19.082], [-5.622, 5.134, 19.085], [-3.769, 4.676, 21.247], [-1.382, 6.056, 21.234], [-0.039, 3.762, 21.234], [-2.427, 2.384, 21.229], [3.676, 2.838, 21.251], [1.283, 1.459, 21.238], [-3.244, 6.514, 23.398], [-1.903, 4.22, 23.387], [0.49, 5.599, 23.393], [1.826, 3.307, 23.391], [-0.566, 1.926, 23.4], [-5.633, 5.134, 23.391]]}}], "notes_on_the_results": {"notes": ["at hole barriers under 0.55 eV the Fermi level is inside r²SCAN's own valence band, whose holes may hold the barrier up"]}, "run_times": ["structure search with the learned potential PET-MAD, 2 runs (77 to 137 atoms): 446 to 690 s each on 16 vCPUs (AMD EPYC).", "r²SCAN relaxation in our DFT code, 2 runs (77 to 137 atoms): 148 to 249 s each on 16 vCPUs (AMD EPYC).", "r²SCAN single point in our DFT code (77 atoms): 355 s on 16 vCPUs (AMD EPYC).", "r²SCAN single point in our DFT code (137 atoms): 392 s on 16 vCPUs (Intel Xeon)."]}